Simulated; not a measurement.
{"formula": "Ag2PdCl4", "space_group": "Cmce", "property": "effective masses", "method": {"name": "r²SCAN without spin–orbit coupling or phonons, as the bare bands' conductivity masses, averaged over each edge's carriers at 300 K", "program": "The DFT code and BoltzTraP2 26.3.1"}, "notes": ["A carrier's mass is the harmonic mean over directions.", "The distance to the next band is the least at one k-point, among the states within 0.1 eV of the edge.", "Coordinates of k are in the reciprocal axes of the conventional cell.", "The remaining notes are on the crystal's structure and ground state.", "r²SCAN puts Cu's and Ag's filled d levels too high, so such a compound's gap is typically 1 to 2 eV too narrow, and can close."], "caution": "Some of these results are doubtful; see the notes after them.", "structure": {"cell": {"a": 10.109, "b": 8.076, "c": 8.1}, "sites": [["Ag", "8e", 0.25, 0.2247, 0.25], ["Pd", "4a", 0, 0, 0], ["Cl", "8d", 0.2295, 0, 0], ["Cl", "8f", 0, 0.1957, 0.7907]], "relaxed_in": "r²SCAN", "starting_structure": "a measured one from the Crystallography Open Database"}, "values": {"electron_mass_mₑ": 3.7, "electron_masses_by_direction_mₑ": {"along a": 3.3, "along c": 3.7, "along b": 4.0}, "electron_density_of_states_mass_mₑ": 4.8, "effective_density_of_conduction_states_at_300_K_per_cm3": 2.6e+20, "conduction_bottom_at": "near k = (0, 0.53, 0.02)", "distance_to_the_next_conduction_band_eV": 0.0, "hole_mass_mₑ": 1.2, "hole_masses_by_direction_mₑ": {"along a": 0.97, "along c": 1.3, "along b": 1.4}, "hole_density_of_states_mass_mₑ": 1.4, "effective_density_of_valence_states_at_300_K_per_cm3": 4.1e+19, "valence_top_at": "Γ", "distance_to_the_next_valence_band_eV": 0.15}, "ground_state": {"method": "r²SCAN", "program": "dft", "energy_above_hull_meV_per_atom": 2, "magnetic_order": "none"}, "notes_on_the_results": {"notes": ["The gap of these bands, 1.14 eV, is well under HSE06's with spin–orbit coupling, 2.31, so their edges may be other states than the real ones, or have other shapes."], "on_the_method": {"known_error": "We have no test on bands as narrow as its electrons', whose masses depend strongly on the functional, and whose real carriers often hop as small polarons."}}, "run_times": {"this_property": ["r²SCAN single point with band energies, 2 runs (14 atoms, 32 k-points): 12 s (bands at 1 k-point) and 21 s (bands at 36 k-points) on 4 vCPUs (AMD EPYC).", "r²SCAN single point with band energies, 4 runs (14 atoms, 32 k-points): from 20 s (bands at 218 k-points) to 22 s (bands at 320 k-points) on 16 vCPUs (AMD EPYC), summing to 85 s.", "BoltzTraP2, band interpolation and Boltzmann transport (14 atoms, 4 bands, 470 irreducible k-points): 4 s on 4 vCPUs (AMD EPYC).", "Together these used 25 vCPU-minutes."]}}